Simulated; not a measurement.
{"subject": "GaAs with Mg on 1.56% of the Ga sites (3.4×10²⁰ cm⁻³)", "series": ["Dopants on 1.56% of the Ga sites of GaAs (3.4×10²⁰ cm⁻³)", "Mg on Ga in GaAs"], "host": {"name": "GaAs", "space_group": "F-43m", "conventional_vectors_ang": {"a": [5.668, 0.0, 0.0], "b": [0.0, 5.668, 0.0], "c": [0.0, 0.0, 5.668]}, "about": "Its lattice was relaxed beforehand in our DFT code, with r²SCAN.", "conduction_edge_at": "Γ", "valence_edge_at": "Γ"}, "cell": {"about": "One neutral dopant in a periodic cell with the undoped lattice, so the dopants form an ordered array, all of them substitutional, with no pairs, clusters or compensating defects. It doesn't show whether so much can be dissolved, or how much of it would be active in a real sample. In particular, one neutral dopant can't form a negative DX centre by taking another's electron.", "formula": "Ga63As64Mg", "nearest_dopants_apart_ang": 16.0, "vectors_ang": [[0.0, 11.336, 11.336], [11.336, 0.0, 11.336], [11.336, 11.336, 0.0]]}, "structure": {"method": "r²SCAN in VASP 6.6.1 (our patched build), on a k-mesh of 3×3×3, through Γ, with our own optimiser. PBEsol first relaxed 6 starts with no symmetry in a cell of 64 atoms: the dopant on its site, with its neighbours moved out or in, with a bond broken in either of two ways, and shaken. r²SCAN then relaxed the lowest few there, each with the symmetry that it nearly had, and the best once more with no symmetry and a bond stretched. The lowest, and up to three others that might be lower at this concentration, were then relaxed in this cell. A form with less symmetry is taken only if it's lower by about 0.03 eV. In r²SCAN, a dopant whose valence differs from the replaced atom's began with a moment, and unless one is given lost it, or was lower without it. A hybrid's own relaxation, which wasn't run, might trap a carrier that this leaves free.", "site": "Ga site, beside 4 As", "point_group": "-43m", "keeps_the_site's_symmetry": true, "dopant's_move_ang": 0.0, "bonds_ang": ["As 2.530", "As 2.530", "As 2.530", "As 2.530"], "the_replaced_atom's_bonds_ang": ["As 2.454", "As 2.454", "As 2.454", "As 2.454"], "atoms_near_the_dopant_ang": ["Mg 0.000 0.000 0.000", "As 1.461 -1.461 -1.461", "As -1.461 -1.461 1.461", "As 1.461 1.461 1.461", "As -1.461 1.461 -1.461", "Ga 2.839 2.839 0.027", "Ga -2.839 -2.839 0.027", "Ga 2.839 0.027 2.839", "Ga -0.027 -2.839 2.839", "Ga -2.839 0.027 -2.839", "Ga -0.027 2.839 -2.839", "Ga 0.027 2.839 2.839", "Ga -2.839 -0.027 2.839", "Ga -2.839 2.839 -0.027", "Ga 0.027 -2.839 -2.839", "Ga 2.839 -0.027 -2.839", "Ga 2.839 -2.839 -0.027"]}, "lattice_strain": {"method": "r²SCAN in VASP 6.6.1 (our patched build): the doped cell's stress, less the undoped cell's and corrected for the plane waves' cutoff and the forces left on its atoms, over the host's stiffness. This is the strain that would free the cell, to first order, averaged over the dopant's orientations. It includes the free carriers' own effect. The bands below are at the undoped lattice, and the gap's further change is the undoped host's under this strain, in r²SCAN.", "known_error": "Against measured lattices, for 17 dopants in Si, Ge, diamond, GaAs, GaSb and two oxides, the median error in the strain over the dopants' density was 0.25 Å³, or 9%, with every sign right, which passed our check. In those oxides, Nb's in SrTiO₃ was 1% too large, and Sn's in In₂O₃ 37% too small. It has no layered host.", "mean_linear_strain_percent": 0.074, "linear_strain_over_the_dopants'_density_ang3": 2.17, "gap's_further_change_eV": -0.018}, "bands": {"method": "Each method is a self-consistent run in VASP 6.6.1 (our patched build) on the structure above, with a Gaussian smearing of 0.08 eV and no spin–orbit coupling. Our own script unfolds its orbitals by projecting them on the host's Bloch states. A doped cell's band edge is where most of the weight of the host's edge state has gone, so the dopant's own states may lie in the gap beyond it. Where the dopant splits degenerate states, an edge or valley is the mean of those that fold onto one k-point of the cell. Changes are from the same cell with no dopant, and an edge's own shift is against the mean potential at the cores of the host's atoms beyond the dopant's neighbours. A share on an atom is that of the weight within all the atoms' spheres. Carriers count as free where over half of their orbital (or 35%, if that gives a whole number of them) lies on the host's few states nearest the edge, or nearly all on its nearest dozen, and the edge itself holds some. Two filled orbitals that share one such state evenly count as one. The plane waves reach 430 eV, with the PAW files As_GW, Ga_d_GW and Mg_GW. The undoped host's Fermi surface for that many carriers comes from fine k-meshes of its primitive cell, in the same method, at 0 K, and gives the rigid bands' values. The unfolded band's shift and slope at 4 pairs of k-points then give the values with the dopant, and those with the same carriers in a uniform background in its place. Those points lie away from the array's Bragg planes, on HSE06's surface for the nearest of 0.5, 1, 2 or 3 carriers in the cell. An ordered array also slows an orbital just by mixing in the host's states that it folds nearby, as a random alloy wouldn't. So the slope is divided by that which the same mixture of up to 14 of the nearest would have in the rigid bands. The Fermi level and the edges keep the array's repulsion between those states, except among nearly level ones, whose mean is taken. The optical mass is ne²/ε₀ωp², with ωp unscreened, so a measured plasma edge lies lower by about √ε∞. It has no enhancement by phonons. None of these functionals has the carriers' dynamical screening, which narrows a real doped crystal's gap, and only the hybrid has part of their exchange. The absorption edge is the lowest vertical transition that the carriers don't block, whether or not it's allowed, with no excitons or band tails. The band that holds no carriers is taken to shift as its edge does. The array folds host states near the valence edge onto each other, and the dopant's self-consistent potential mixes them. The scattering potential is the root-mean-square matrix element between those that first become nearly level, about 0.20 eV from the edge and 0.48 Å⁻¹ apart, times the cell's volume. Where a second band is nearly level at the same wavevector, the mean includes the element with it too, which may be zero by symmetry. In the Born approximation the rate of scattering between them goes as its square. It isn't a mobility, and says nothing of scattering between other states. It's left out where the dopant mixes them strongly with further levels.", "known_error": "The masses missed our check against measured plasma energies: for 10 pairs of host and dopant, HSE06's median error was 32%, and the meta-GGAs' 19 to 34%. In HSE06, Mo in In₂O₃ got no mass, and counts as a miss. P in Ge was within 1%, Sn in In₂O₃ about 10% too light, C in GaAs 45% too heavy, and Nb in SrTiO₃ 65% too light. Two labs' masses for Al in ZnO themselves differ by a factor of 1.8. The rise of the absorption edge, or of the Fermi level over the valence edge, missed our check: for 10 donors in oxides and GaN, HSE06's was always above the measured one, by a median of 0.24 eV, or 82%, and the meta-GGAs' by 0.23 to 0.29 eV. It had the right order in 39 of the 41 pairs of one lab's samples that differ by over 0.05 eV. The gap's narrowing by carriers missed our check: for Si in β-Ga₂O₃ and Zn in GaAs, HSE06 gave only about 12% of that inferred from measurements, and the meta-GGAs about 5%. In our tests on F in ZnO and Al in Si, a cutoff of 620 eV with finer grids moved the meta-GGAs' change of gap, Fermi level and mass by at most 1%. For Al in 54 atoms of Si, a finer k-mesh moved HSE06's by 3%, 1% and under 1%. The array's shape matters. For 147 dopants in two shapes of cell, scaled to one concentration, r²SCAN's change of gap differed by a median of 0.012 eV (28% of it), and for one in ten by over 0.04 eV, or more than its own size. Between two shapes of cell, for 120 donors and acceptors in r²SCAN, the dopant's effect on the Fermi level differed by a median of 0.006 eV (2% of its depth), and for one in ten by over 0.04 eV (9%). Its effect on the mass differed by under 4% of the mass for nine in ten. ", "r²SCAN, a meta-GGA": {"k_mesh": "3×3×3, through Γ", "spin": "It was run without spin.", "outcome": "Each dopant gives 1 free hole to the host's valence band, or 3.4×10²⁰ cm⁻³.", "gap_change_eV": 0.004, "conduction_edge": {"shift_eV": 0.038, "weight_kept_percent": 97, "on_the_dopant_percent": 0.1}, "valence_edge": {"shift_eV": 0.034, "weight_kept_percent": 98, "on_the_dopant_percent": 0.3}, "next_valleys": [{"band": "conduction", "at": "L", "from_the_edge_when_undoped_eV": 0.41, "change_eV": -0.006}], "free_holes": {"with_the_dopant": {"fermi_level_below_the_valence_edge_eV": 0.137, "fermi_level_below_the_conduction_edge_eV": 1.067, "absorption_edge's_rise_eV": 0.261, "optical_mass_in_electron_masses": 0.402, "unscreened_plasma_energy_eV": 1.08}, "undoped_in_a_uniform_background": {"gap_change_eV": 0.003, "fermi_level_below_the_valence_edge_eV": 0.143, "absorption_edge's_rise_eV": 0.265, "optical_mass_in_electron_masses": 0.388, "unscreened_plasma_energy_eV": 1.1}, "undoped_with_rigid_bands": {"fermi_level_below_the_valence_edge_eV": 0.143, "absorption_edge's_rise_eV": 0.263, "optical_mass_in_electron_masses": 0.387, "unscreened_plasma_energy_eV": 1.11, "states_at_the_fermi_level_per_eV_cm3": 3.7e+21}, "rigid_bands'_change_with_spin_orbit_coupling": {"fermi_level's_depth_eV": 0.086, "optical_mass_percent": 25}}, "band_at_the_fermi_surface": {"slope_over_the_undoped_band's": 0.96, "at_each_pair_of_k_points": [0.96, 0.96, 0.96, 0.96], "with_only_the_seven_nearest_put_down_to_the_array": 0.96, "with_the_array's_own_slowing": 0.94, "weight_kept_percent": 96, "on_the_dopant_percent": 0.4, "on_the_replaced_atom_when_undoped_percent": 0.4}, "scattering_potential_for_holes_eV_ang3": 34.0}, "TASK, a meta-GGA made for band gaps": {"k_mesh": "3×3×3, through Γ", "spin": "It was run without spin.", "outcome": "Each dopant gives 1 free hole to the host's valence band, or 3.4×10²⁰ cm⁻³.", "gap_change_eV": 0.0, "conduction_edge": {"shift_eV": 0.036, "weight_kept_percent": 96, "on_the_dopant_percent": 0.0}, "valence_edge": {"shift_eV": 0.036, "weight_kept_percent": 98, "on_the_dopant_percent": 0.2}, "next_valleys": [{"band": "conduction", "at": "L", "from_the_edge_when_undoped_eV": 0.338, "change_eV": -0.004}], "free_holes": {"with_the_dopant": {"fermi_level_below_the_valence_edge_eV": 0.144, "fermi_level_below_the_conduction_edge_eV": 1.687, "absorption_edge's_rise_eV": 0.257, "optical_mass_in_electron_masses": 0.393, "unscreened_plasma_energy_eV": 1.1}, "undoped_in_a_uniform_background": {"gap_change_eV": 0.004, "fermi_level_below_the_valence_edge_eV": 0.151, "absorption_edge's_rise_eV": 0.267, "optical_mass_in_electron_masses": 0.378, "unscreened_plasma_energy_eV": 1.12}, "undoped_with_rigid_bands": {"fermi_level_below_the_valence_edge_eV": 0.151, "absorption_edge's_rise_eV": 0.263, "optical_mass_in_electron_masses": 0.377, "unscreened_plasma_energy_eV": 1.12, "states_at_the_fermi_level_per_eV_cm3": 3.5e+21}}, "band_at_the_fermi_surface": {"slope_over_the_undoped_band's": 0.96, "at_each_pair_of_k_points": [0.96, 0.96, 0.96, 0.96], "with_only_the_seven_nearest_put_down_to_the_array": 0.96, "with_the_array's_own_slowing": 0.94, "weight_kept_percent": 96, "on_the_dopant_percent": 0.3, "on_the_replaced_atom_when_undoped_percent": 0.4}, "scattering_potential_for_holes_eV_ang3": 32.0}, "LAK, a meta-GGA made for gaps and bonding": {"k_mesh": "3×3×3, through Γ", "spin": "It was run without spin.", "outcome": "Each dopant gives 1 free hole to the host's valence band, or 3.4×10²⁰ cm⁻³.", "gap_change_eV": -0.004, "conduction_edge": {"shift_eV": 0.033, "weight_kept_percent": 96, "on_the_dopant_percent": 0.0}, "valence_edge": {"shift_eV": 0.037, "weight_kept_percent": 97, "on_the_dopant_percent": 0.3}, "next_valleys": [{"band": "conduction", "at": "L", "from_the_edge_when_undoped_eV": 0.271, "change_eV": -0.001}], "free_holes": {"with_the_dopant": {"fermi_level_below_the_valence_edge_eV": 0.135, "fermi_level_below_the_conduction_edge_eV": 1.547, "absorption_edge's_rise_eV": 0.242, "optical_mass_in_electron_masses": 0.418, "unscreened_plasma_energy_eV": 1.06}, "undoped_in_a_uniform_background": {"gap_change_eV": 0.0, "fermi_level_below_the_valence_edge_eV": 0.141, "absorption_edge's_rise_eV": 0.252, "optical_mass_in_electron_masses": 0.403, "unscreened_plasma_energy_eV": 1.08}, "undoped_with_rigid_bands": {"fermi_level_below_the_valence_edge_eV": 0.141, "absorption_edge's_rise_eV": 0.252, "optical_mass_in_electron_masses": 0.402, "unscreened_plasma_energy_eV": 1.08, "states_at_the_fermi_level_per_eV_cm3": 3.7e+21}}, "band_at_the_fermi_surface": {"slope_over_the_undoped_band's": 0.96, "at_each_pair_of_k_points": [0.96, 0.96, 0.96, 0.96], "with_only_the_seven_nearest_put_down_to_the_array": 0.96, "with_the_array's_own_slowing": 0.94, "weight_kept_percent": 95, "on_the_dopant_percent": 0.4, "on_the_replaced_atom_when_undoped_percent": 0.4}, "scattering_potential_for_holes_eV_ang3": 33.0}, "no_result": {"HSE06": "It wasn't run in this cell."}, "agreement": "The methods agree on the number of free carriers. At the undoped lattice the gap changes by no more than 0.01 eV in r²SCAN, TASK and LAK. Against the rigid bands', the optical mass changes by no more than 8% in r²SCAN, TASK and LAK."}, "run_times": ["PBEsol relaxation of a doped cell in VASP, 6 runs (64 atoms): 195 to 426 s each on 8 vCPUs (AMD EPYC, Intel Xeon).", "r²SCAN relaxation of a doped cell in VASP, 4 runs (64 to 128 atoms): 1,157 to 8,058 s each on 32 vCPUs (AMD EPYC).", "r²SCAN bands of the doped cell in VASP (128 atoms): 2,700 s on 32 vCPUs (AMD EPYC).", "r²SCAN bands of the undoped cell in VASP (128 atoms): 3,652 s on 32 vCPUs (AMD EPYC).", "r²SCAN bands of the undoped cell with carriers in a uniform background in VASP (128 atoms): 3,106 s on 32 vCPUs (AMD EPYC).", "TASK bands of the doped cell in VASP (128 atoms): 4,070 s on 32 vCPUs (AMD EPYC).", "TASK bands of the undoped cell in VASP (128 atoms): 3,306 s on 32 vCPUs (Intel Xeon).", "TASK bands of the undoped cell with carriers in a uniform background in VASP (128 atoms): 3,609 s on 32 vCPUs (AMD EPYC).", "LAK bands of the doped cell in VASP (128 atoms): 2,147 s on 32 vCPUs (AMD EPYC).", "LAK bands of the undoped cell in VASP (128 atoms): 3,449 s on 32 vCPUs (AMD EPYC).", "LAK bands of the undoped cell with carriers in a uniform background in VASP (128 atoms): 2,603 s on 32 vCPUs (AMD EPYC).", "r²SCAN stress of the doped cell in VASP (128 atoms): 4,064 s on 32 vCPUs (AMD EPYC).", "r²SCAN stress of the undoped cell in VASP (128 atoms): 3,345 s on 32 vCPUs (AMD EPYC)."]}